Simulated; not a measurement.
{"formula": "Sr2AgZn3", "space_group": "Imm2", "property": "plasma frequency and Fermi velocity", "method": {"name": "r²SCAN", "program": "The DFT code and BoltzTraP2 26.3.1", "known_error": "In our tests on 28 metals, its plasma frequencies missed the measured ones by 13% in the median and were mostly too high, most of all in the magnets Fe and FeSn, at 1.7 and 2.6 times the measured."}, "notes": ["BoltzTraP2 interpolated the bands from 1619 irreducible k-points. The sums over the Fermi surface are at 300 K, without spin–orbit coupling. The plasma frequency is Drude's, unscreened. All electrons are taken to have one mean free path λ, which isn't calculated. Correlations that make electrons heavier are left out."], "structure": {"cell": {"a": 4.565, "b": 8.517, "c": 7.859}, "sites": [["Sr", "4d", 0, 0.2528, 0], ["Ag", "2a", 0, 0, 0.3338], ["Zn", "2a", 0, 0, 0.6759], ["Zn", "2b", 0, 0.5, 0.3299], ["Zn", "2b", 0, 0.5, 0.6579]], "relaxed_in": "r²SCAN", "starting_structure": "a calculated one, made by putting other elements into a structure from the Materials Project or the Crystallography Open Database and relaxing it with the learned potential PET-OMat"}, "values": {"plasma_frequency_eV": 4.73, "rms_fermi_velocity_1e5_m_per_s": 5.42, "resistivity_times_mean_free_path_1e-16_ohm_m2": 13.8, "lowest_plasma_frequency_eV": 3.96, "highest_plasma_frequency_eV": 5.64, "resistivity_times_mean_free_path_along_best_axis_1e-16_ohm_m2": 10.9, "resistivity_times_mean_free_path_along_worst_axis_1e-16_ohm_m2": 17.9}, "ground_state": {"method": "r²SCAN", "program": "dft", "energy_above_hull_meV_per_atom": 12, "magnetic_order": "none"}, "notes_on_the_results": {"notes": ["The plasma frequency is 5.64 eV along a, 4.43 along c and 3.96 along b, with a root mean square of 4.73. On their own k-mesh, these sums have 0.74 states per eV and atom at the Fermi level.", "The resistivity times λ is 10.9 × 10⁻¹⁶ Ω m² along a, 14.3 along c and 17.9 along b, with a harmonic mean of 13.8."]}, "run_times": {"this_property": ["r²SCAN single point with band energies (6 atoms, 320 k-points, bands at 89 k-points): 20 s on 4 vCPUs (AMD EPYC).", "r²SCAN single point with band energies, 6 runs (6 atoms, 320 k-points): from 11 s (bands at 662 k-points) to 30 s (bands at 1,619 k-points) on 16 vCPUs (AMD EPYC), summing to 1.7 min.", "BoltzTraP2, band interpolation and Boltzmann transport, 4 runs (6 atoms, 5 bands): from 7 s (89 irreducible k-points) to 18 s (1,619 irreducible k-points) on 4 vCPUs (AMD EPYC), summing to 43 s.", "Together these used 31 vCPU-minutes."]}}